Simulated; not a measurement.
{"formula": "Ba2B6O9(OH)4", "space_group": "P2_1", "property": "relaxed structure and ground state", "method": {"name": "HSEsol", "program": "dft", "in_general": "The crystal is relaxed with density functional theory in a plane-wave PAW code, using HSEsol, a hybrid of PBEsol with a quarter of exact exchange at short range, with spin. DFT starts from a learned potential's guess (PET-MAD or PET-OMat) where that lies near the starting structure, and from the starting structure too where the guess goes far. A few collinear magnetic orders are tried wherever a moment survives, and the relaxation keeps the starting symmetry unless such an order lowers it. All this is at 0 K, for perfectly ordered crystals, without zero-point energy, spin–orbit coupling, a Hubbard U or long-range dispersion forces. Here r²SCAN relaxes each crystal first and searches its magnetic orders. HSEsol then relaxes it again on a coarser k-mesh, and its energy is corrected to the usual mesh by the change that r²SCAN shows between the two. In HSE06, where we tested it, that leaves an error of about 2 meV per atom in an insulator, and up to 20 in a metal. Where both functionals give a crystal no moments and a gap of over 0.15 eV, and r²SCAN shows that the coarser mesh displaces its structure, that is corrected in the same way.", "caveats": ["HSEsol keeps HSE06's screening length, which HSE06's authors chose partly by its agreement with 13 solids' measured band gaps, and this crystal may have been among them."]}, "structure": {"cell": {"a": 6.766, "b": 8.649, "c": 8.402, "beta": 100.81}, "sites": [["Ba", "2a", 0.1934, 0, 0.2839], ["Ba", "2a", 0.2463, 0.1412, 0.7652], ["H", "2a", 0.1908, 0.8037, 0.6101], ["H", "2a", 0.3265, 0.5497, 0.738], ["H", "2a", 0.3762, 0.8383, 0.007], ["H", "2a", 0.4387, 0.2684, 0.2083], ["B", "2a", 0.0726, 0.3535, 0.0557], ["B", "2a", 0.0932, 0.3636, 0.3647], ["B", "2a", 0.1405, 0.6338, 0.0541], ["B", "2a", 0.3548, 0.5695, 0.4075], ["B", "2a", 0.3689, 0.464, 0.9636], ["B", "2a", 0.4565, 0.293, 0.4531], ["O", "2a", 0.0079, 0.5148, 0.033], ["O", "2a", 0.0376, 0.2922, 0.2056], ["O", "2a", 0.0616, 0.774, 0.0823], ["O", "2a", 0.087, 0.8755, 0.562], ["O", "2a", 0.1608, 0.5269, 0.3581], ["O", "2a", 0.2482, 0.2705, 0.4662], ["O", "2a", 0.2682, 0.4668, 0.7925], ["O", "2a", 0.2824, 0.337, 0.039], ["O", "2a", 0.3365, 0.6143, 0.0426], ["O", "2a", 0.4093, 0.7231, 0.4067], ["O", "2a", 0.4145, 0.9465, 0.017], ["O", "2a", 0.4898, 0.7198, 0.6907], ["O", "2a", 0.4975, 0.9612, 0.5478]], "relaxed_in": "HSEsol", "starting_structure": "a measured one from the Crystallography Open Database", "before_relaxation": {"space_group": "P2_1", "cell": {"a": 6.828, "b": 8.706, "c": 8.441, "beta": 100.61}, "sites": [["Ba", "2a", 0.1963, 0, 0.2814], ["Ba", "2a", 0.2455, 0.1389, 0.7632], ["H", "2a", 0.159, 0.8218, 0.624], ["H", "2a", 0.297, 0.5288, 0.727], ["H", "2a", 0.3889, 0.854, 0.0228], ["H", "2a", 0.462, 0.2608, 0.221], ["B", "2a", 0.0717, 0.3537, 0.0576], ["B", "2a", 0.0959, 0.362, 0.3684], ["B", "2a", 0.1409, 0.6327, 0.0528], ["B", "2a", 0.3545, 0.5709, 0.4089], ["B", "2a", 0.3665, 0.4606, 0.962], ["B", "2a", 0.4591, 0.2935, 0.4518], ["O", "2a", 0.0081, 0.5165, 0.034], ["O", "2a", 0.0356, 0.294, 0.2084], ["O", "2a", 0.0648, 0.7745, 0.0808], ["O", "2a", 0.0788, 0.8725, 0.5539], ["O", "2a", 0.1614, 0.5272, 0.3617], ["O", "2a", 0.2514, 0.2695, 0.4657], ["O", "2a", 0.2666, 0.463, 0.7915], ["O", "2a", 0.2794, 0.3351, 0.0388], ["O", "2a", 0.3353, 0.6125, 0.0419], ["O", "2a", 0.4078, 0.7248, 0.4072], ["O", "2a", 0.4179, 0.9449, 0.0167], ["O", "2a", 0.4869, 0.7213, 0.6898], ["O", "2a", 0.4963, 0.963, 0.5476]]}}, "values": {"volume_Å3_per_atom": 9.66, "density_g_per_cm3": 3.79, "formation_energy_eV_per_atom": -2.447, "band_gap_eV": 7.24, "least_direct_gap_eV": 7.24, "magnetic_order": "none"}, "measured": ["Measured at an unlisted temperature: a = 6.828 Å, b = 8.706 Å, c = 8.441 Å and β = 100.61° (Wang et al., Inorganic Chemistry, 2012; COD 4328246). The relaxed volume is 2.1% smaller. In the measured cell, the relaxed fractional coordinates put every atom but H within 0.09 Å of its measured place, and every H within 0.32 Å. A measured place of H is often rough, above all where it was found with X-rays, which hardly see H and put it too near the atom that it is bonded to."], "notes_on_the_results": {"notes": ["Relaxed Ba₂B₆O₉(OH)₄: space group P2_1, 50 atoms in the primitive cell, 9.66 Å³ per atom, 3.79 g/cm³", "Neighbours: Ba1 has 10 O at 2.63 to 3.08 Å [1 more O at 3.68 Å]. Ba2 has 11 O at 2.75 to 3.13 Å [1 more O at 3.61 Å]. H1 has 1 O at 0.97 Å, and faces 1 O at 2.14 Å (O–H···O 157°). H2 and H3 have 1 O at 0.97 Å, and face 1 O at 1.93 to 1.99 Å (O–H···O 164 to 166°). H4 has 1 O at 0.99 Å, and faces 1 O at 1.71 Å (O–H···O 171°). B1, B2, B5 and B6 have 4 O at 1.43 to 1.50 Å. B3 and B4 have 3 O at 1.35 to 1.38 Å. O1, O3, O6 and O10 have 2 B at 1.35 to 1.50 Å (118 to 122° apart) and 2 Ba at 2.63 to 3.05 Å. O2, O5, O8 and O9 have 2 B at 1.35 to 1.49 Å (111 to 127° apart) and 1 Ba at 2.77 to 2.99 Å. O4, O7 and O11 have 1 H at 0.97 Å, 1 B at 1.45 to 1.47 Å and 2 Ba at 2.78 to 3.08 Å. O12 has 1 H at 0.99 Å, 1 B at 1.47 Å and 1 Ba at 2.84 Å. O13 has 2 B at 1.37 and 1.49 Å (122° apart) and 2 Ba at 2.75 and 3.13 Å. The shortest Ba–B distance is 3.26 Å.", "DFT ends in this structure both from the starting structure and from a learned potential's guess. Those two relaxations were in r²SCAN, from whose result HSEsol went on.", "Formation energy: −2.447 eV per atom, from bcc Ba (space group Im-3m), H₂ molecules, α-rhombohedral B (space group R-3m) and O₂ molecules.", "Magnetism: no moments.", "r²SCAN had relaxed the crystal to 9.93 Å³ per atom.", "Band gap (HSEsol): 7.24 eV, direct, at Γ. On this structure r²SCAN's gap is 6.19 eV, and direct."]}, "run_times": {"this_calculation": ["The learned potential PET-MAD, first guess at the structure, which DFT may not use (50 atoms): 26 s on 4 vCPUs (AMD EPYC).", "r²SCAN single point, 4 runs (50 atoms): from 17 s (24 k-points, spin-polarised) to 82 s (90 k-points) on 16 vCPUs, summing to 2.9 min.", "r²SCAN single point (50 atoms, 8 k-points): 46 s on 4 vCPUs (Intel Xeon).", "r²SCAN relaxation, 2 runs (50 atoms): 13 s (12 k-points, 8 steps) and 30 s (24 k-points, 7 steps) on 16 vCPUs (AMD EPYC).", "HSEsol relaxation (50 atoms, 8 k-points, 8 steps): 9.8 min on 16 vCPUs (AMD EPYC).", "r²SCAN single point with band energies, 2 runs (50 atoms, 24 k-points): 18 s (bands at 5 k-points) and 54 s (bands at 70 k-points) on 16 vCPUs (Intel Xeon).", "HSEsol single point with band energies (50 atoms, 12 k-points, bands at 1 k-point): 3.2 min on 16 vCPUs (Intel Xeon).", "Together these used 4.8 vCPU-hours."]}}